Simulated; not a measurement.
{"material": "amorphous Si₃₂Ge₂₅Se₄₃", "family": "infrared chalcogenide glasses", "design": {"base": "Se", "second": "Ge", "second_percent": 25, "third": "Si", "third_percent": 32, "fourth": null, "fourth_percent": 0}, "nominal_atomic_percent": {"Ge": 25.0, "Se": 43.0, "Si": 32.0}, "method": "One cell of this glass, which learned potentials quenched from the melt and DFT then relaxed. One cell's values scatter about the glass's. The melts were cooled under a load, which was chosen to bring six trial glasses near their measured densities. So fast a quench leaves more disorder than a real glass has, and the composition may really crystallise or unmix. VASP then calculated the cells in r²SCAN+rVV10 at one k-point, without spin. A learned potential proposes how the ions follow a strain or a field, and directions in which it slides are pinned. That can leave one cell's modulus a fifth too high. The moduli are Voigt's averages, an upper bound. Neighbours are counted within 0.4 Å of the sum of their covalent radii but not across four-membered rings, and their means are over the atoms. The mean bond length averages each kind of bond's median. The formation energy is from the elements' crystals and molecules, with no correction. The electrons' responses are plain r²SCAN's. The spectrum is of independent electrons on a finer mesh, with the empty bands raised by HSE06's shift. Tauc's line is fitted where α is 100,000 to 400,000 per cm. The index is at 1550 nm, from that spectrum alone. The index leaves out the defects' absorption, below the Tauc gap or under 0.25 eV in r²SCAN. A nearly gapless cell's index can be a fifth from the others'.", "check_against_measurements": {"summary": "Against measurements on chalcogenide films and glasses, this method's mean error, and its root-mean-square error in a change, were: density 3% low and 4% (32 cases, and 1 with no value); Young's modulus 14% low and 20% (32 cases); index 7% high and 11% (18 cases); dielectric constant κ 4% high and 24% (8 cases, and 2 with no value); Tauc gap 22% low and 29% (27 cases). Over amorphous materials of all sorts, they were 1% high and 2% for 50 bond lengths, and 1% high and 13% for 53 coordination numbers. Between like materials the Tauc gap did no better than predicting no change. There were too few cases to judge dielectric constant κ. No formation energy or thermal conductivity was compared.", "properties": {"density": {"bar": "met", "least_change_taken_as_resolved": "10%"}, "Young's modulus": {"bar": "missed, with an error in a change of 20%, against a bar of 13% and 44% for predicting no change", "least_change_taken_as_resolved": "22%"}, "refractive index": {"bar": "missed, with an error in a change of 11%, against a bar of 3.5% and 22% for predicting no change", "least_change_taken_as_resolved": "13%"}, "mean bond length": {"bar": "missed, with an error in a change of 2.7% among films, against a bar of 2% and 22% for predicting no change", "least_change_taken_as_resolved": "4%"}, "mean coordination number": {"bar": "missed, with an error in a change of 13% (15% among films), against a bar of 10% and 69% for predicting no change", "least_change_taken_as_resolved": "17%"}}, "failed": {"Tauc gap, between like materials": "an error in a change of 29%, against a bar of 9% and 24% for predicting no change"}}, "atoms_in_the_cell": {"Ge": 25, "Se": 43, "Si": 32}, "density_g_per_cm3": 3.877, "youngs_modulus_gpa": 40.199, "mean_coordination": 3.16, "mean_bond_length_angstrom": 2.367, "formation_energy_ev_per_atom": -0.171, "static_dielectric_constant": 10.379, "refractive_index": 2.917, "tauc_gap_ev": 1.474, "bulk_modulus_gpa": 25.871, "shear_modulus_gpa": 16.196, "electronic_dielectric_constant": 7.931, "hse06_gap_between_levels_at_gamma_ev": 1.416, "failures": [], "structure_from_the_learned_potential": {"cubic_cell_side_angstrom": 13.808, "positions_angstrom": {"Ge": [[1.575, 5.534, 11.359], [1.41, 8.988, 7.845], [9.499, 10.624, 7.108], [2.915, 3.539, 10.984], [13.519, 5.327, 9.815], [13.76, 8.136, 4.453], [0.515, 5.973, 3.236], [13.651, 7.434, 6.8], [0.144, 9.153, 11.027], [12.463, 4.523, 0.005], [9.946, 8.477, 5.927], [10.677, 7.039, 2.476], [11.252, 7.107, 7.371], [3.765, 9.222, 2.719], [12.133, 5.058, 2.396], [12.409, 7.314, 10.669], [11.347, 0.896, 13.5], [5.124, 4.502, 11.667], [10.337, 4.656, 6.95], [3.759, 7.391, 0.835], [4.585, 4.978, 0.301], [2.514, 3.832, 0.891], [11.436, 6.452, 12.734], [9.556, 10.131, 9.693], [0.801, 13.395, 10.547]], "Se": [[4.0, 11.235, 1.425], [2.033, 1.197, 7.79], [7.925, 5.146, 6.641], [6.479, 11.734, 12.84], [3.679, 8.736, 12.611], [9.619, 0.357, 4.162], [7.574, 13.705, 9.702], [4.771, 12.724, 4.944], [0.774, 2.091, 11.509], [9.546, 2.097, 0.798], [7.834, 4.518, 2.462], [2.444, 1.496, 0.577], [9.099, 5.926, 12.509], [6.933, 7.05, 9.706], [1.216, 11.873, 3.617], [2.255, 2.268, 4.279], [11.187, 3.484, 3.877], [9.8, 13.146, 12.585], [6.041, 8.01, 5.824], [1.162, 7.038, 1.095], [0.227, 10.595, 9.123], [5.659, 10.45, 9.39], [7.513, 12.234, 2.338], [7.654, 11.984, 6.34], [9.677, 4.221, 9.453], [12.208, 13.561, 9.954], [12.811, 9.692, 0.728], [5.615, 1.923, 2.605], [4.307, 5.384, 3.91], [4.263, 13.712, 10.829], [5.381, 2.556, 8.317], [0.333, 12.533, 12.892], [6.501, 8.016, 0.318], [10.73, 10.814, 3.301], [2.915, 9.861, 6.232], [12.585, 0.542, 1.715], [11.542, 11.764, 6.616], [2.987, 4.968, 7.405], [10.175, 1.434, 7.488], [13.248, 0.543, 5.332], [6.671, 2.651, 11.958], [13.511, 3.944, 6.18], [3.165, 8.056, 9.138]], "Si": [[11.365, 8.715, 4.024], [0.905, 5.129, 13.592], [3.41, 1.169, 2.593], [10.793, 1.613, 2.627], [10.61, 11.117, 11.848], [11.084, 0.072, 5.899], [3.151, 3.047, 8.631], [8.428, 6.623, 3.144], [12.43, 2.681, 12.258], [8.088, 7.032, 5.429], [2.371, 4.299, 3.251], [11.032, 8.236, 0.415], [1.834, 9.731, 4.208], [5.924, 1.385, 10.233], [8.919, 10.449, 1.92], [11.893, 3.547, 10.126], [10.541, 7.947, 9.465], [5.9, 9.256, 3.902], [6.049, 12.29, 10.663], [7.492, 8.58, 2.33], [7.352, 9.241, 10.356], [5.567, 4.227, 2.342], [9.51, 9.867, 13.511], [7.362, 9.615, 12.675], [13.76, 1.871, 7.112], [0.723, 5.372, 7.612], [12.9, 10.711, 12.492], [9.058, 6.363, 10.293], [12.099, 1.63, 8.735], [3.362, 12.629, 3.114], [6.6, 11.465, 4.329], [2.177, 7.854, 11.168]]}}, "structure_relaxed_by_dft": {"cubic_cell_side_angstrom": 13.78, "positions_angstrom": {"Ge": [[1.567, 5.545, 11.314], [1.354, 9.043, 7.817], [9.451, 10.57, 7.094], [2.983, 3.601, 10.93], [13.481, 5.315, 9.767], [13.715, 8.146, 4.43], [0.533, 5.987, 3.206], [13.595, 7.456, 6.782], [0.153, 9.171, 11.069], [12.417, 4.464, 0.019], [9.879, 8.424, 5.921], [10.654, 6.999, 2.488], [11.206, 7.009, 7.35], [3.75, 9.187, 2.734], [12.131, 5.033, 2.41], [12.4, 7.313, 10.667], [11.436, 0.803, 13.486], [5.145, 4.534, 11.644], [10.32, 4.567, 6.905], [3.797, 7.402, 0.834], [4.587, 5.003, 0.281], [2.509, 3.863, 0.865], [11.42, 6.408, 12.713], [9.52, 10.103, 9.674], [0.78, 13.378, 10.578]], "Se": [[4.005, 11.187, 1.391], [2.056, 1.217, 7.799], [7.884, 5.072, 6.617], [6.543, 11.697, 12.808], [3.736, 8.708, 12.56], [9.645, 0.324, 4.134], [7.611, 13.708, 9.739], [4.742, 12.731, 4.906], [0.747, 2.108, 11.465], [9.585, 2.032, 0.782], [7.848, 4.518, 2.322], [2.55, 1.526, 0.461], [9.053, 5.925, 12.476], [6.934, 7.025, 9.612], [1.19, 11.872, 3.509], [2.198, 2.257, 4.174], [11.13, 3.498, 3.912], [9.794, 13.047, 12.72], [5.979, 7.953, 5.814], [1.147, 7.058, 1.038], [0.163, 10.605, 9.146], [5.61, 10.434, 9.398], [7.466, 12.18, 2.342], [7.604, 11.964, 6.363], [9.633, 4.201, 9.419], [12.151, 13.509, 9.939], [12.722, 9.707, 0.802], [5.651, 1.909, 2.617], [4.349, 5.349, 3.893], [4.268, 13.694, 10.803], [5.416, 2.537, 8.274], [0.202, 12.581, 12.955], [6.481, 7.957, 0.339], [10.628, 10.817, 3.369], [2.827, 10.032, 6.233], [12.678, 0.669, 1.764], [11.529, 11.69, 6.62], [3.014, 4.995, 7.351], [10.149, 1.396, 7.453], [13.276, 0.493, 5.401], [6.69, 2.684, 11.941], [13.51, 3.932, 6.162], [3.103, 8.052, 9.086]], "Si": [[11.31, 8.704, 4.037], [0.875, 5.129, 13.541], [3.433, 1.18, 2.522], [10.811, 1.635, 2.642], [10.552, 11.05, 11.834], [11.09, 0.023, 5.887], [3.197, 3.076, 8.586], [8.404, 6.573, 3.151], [12.406, 2.634, 12.226], [8.031, 6.965, 5.428], [2.376, 4.323, 3.219], [10.997, 8.186, 0.429], [1.806, 9.763, 4.195], [5.933, 1.408, 10.219], [8.893, 10.413, 1.927], [11.83, 3.542, 10.119], [10.539, 7.935, 9.438], [5.879, 9.225, 3.915], [6.057, 12.275, 10.649], [7.479, 8.546, 2.35], [7.322, 9.201, 10.314], [5.585, 4.197, 2.295], [9.465, 9.795, 13.503], [7.338, 9.546, 12.643], [13.737, 1.881, 7.149], [0.748, 5.387, 7.583], [12.829, 10.702, 12.527], [9.051, 6.349, 10.253], [12.051, 1.621, 8.74], [3.358, 12.612, 3.05], [6.567, 11.434, 4.352], [2.181, 7.866, 11.146]]}}, "run_times": ["melt and quench on a learned NEP in LAMMPS, and an anneal on PET-MAD-S 1.6, 6 runs (100 atoms): 1,184 to 1,208 s each on 4 vCPUs (AMD EPYC).", "r²SCAN+rVV10 relaxation in VASP, 6 runs (100 atoms): 371 to 1,077 s each on 16 vCPUs (AMD EPYC, Intel Xeon).", "r²SCAN response to a field in VASP, 4 runs (100 atoms): 1,018 to 1,709 s each on 16 vCPUs (AMD EPYC, Intel Xeon).", "r²SCAN+rVV10 force constants in VASP, 4 runs (100 atoms): 380 to 569 s each on 16 vCPUs (AMD EPYC, Intel Xeon).", "r²SCAN+rVV10 elastic constants in VASP, 6 runs (100 atoms): 763 to 917 s each on 16 vCPUs (AMD EPYC, Intel Xeon).", "HSE06 levels in VASP, 4 runs (100 atoms): 132 to 202 s each on 16 vCPUs (Intel Xeon).", "r²SCAN optical spectrum in VASP, 4 runs (100 atoms): 357 to 447 s each on 16 vCPUs (AMD EPYC, Intel Xeon)."]}